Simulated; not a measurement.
{"formula": "CsRhGe", "space_group": "P4/nmm", "property": "band gap", "method": {"name": "HSE06, without phonons or spin–orbit coupling", "program": "dft", "known_error": "In our tests HSE06 closed several narrow gaps, of up to 0.3 eV, and an optical one of 0.75 eV. A zero can also be false where the real crystal has a lower symmetry."}, "values": {"band_gap_eV": 0.0}, "structure": {"origin_choice": 2, "cell": {"a": 4.167, "c": 12.163}, "sites": [["Cs", "2c", 0.25, 0.25, 0.2743], ["Rh", "2a", 0.75, 0.25, 0], ["Ge", "2c", 0.25, 0.25, 0.8976]], "relaxed_in": "r²SCAN+rVV10", "starting_structure": "a calculated one from the Open Quantum Materials Database"}, "ground_state": {"method": "r²SCAN+rVV10", "program": "dft", "energy_above_hull_meV_per_atom": 0, "band_gap_eV": 0.0, "magnetic_order": "none"}, "run_times": {"this_property": ["HSE06 single point with band energies (6 atoms, 147 k-points, bands at 9 k-points): 57 s on 16 vCPUs (Intel Xeon)."]}}